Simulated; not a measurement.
{"property": "the formation energy and dipole of a step, from a vicinal face", "crystal": "MoSi₂, in the C11b structure", "terrace": "(110)", "step": "the step along [1-10]", "vicinal_face": "(3 3 -2)", "PBEsol_sizes_ang": {"terraces' width": 11.73, "step's period": 4.51, "step's height": 2.26}, "series": ["The step along [1-10] on MoSi₂(110), by the terraces' width", "The step along [1-10] between (110) terraces, on the (3 3 -2) faces of C11b crystals, by the crystal"], "method": "Plane-wave PAW DFT in VASP 6.6.1, in r²SCAN+rVV10, PBEsol, RPBE and LDA, with the datasets Si and Mo_pv (made for PBE), a cutoff of 400 eV and 0.3 eV of first-order Methfessel–Paxton smearing, from which the energies are extrapolated to none. In rVV10, b is 11.95. PBEsol relaxed the atoms, keeping their symmetry, until no force passed 0.008 eV/Å, with rough real-space projectors and 16 k-points in the whole zone. Each method's energy is a single point on that structure, stretched to the method's own bulk lattice, on 80 k-points in PBEsol and as dense a mesh in the others. Each slab's energy includes a small correction for the truncation of its Ewald sum. The runs have no spin. There is no spin–orbit, zero-point or thermal term. No reconstruction was tried, though some real faces and edges have one.", "definitions": "A vicinal face is a regular staircase of terraces and steps, each one layer high. The step's energy is the face's energy less that of its terraces, for each period or length of step, so it includes the steps' interaction at this spacing. The terraces' part is read from a straight line through the energies of relaxed flat slabs of 4 to 12 layers, whose single points have 625 k-points, at as many Mo atoms for the area projected on the terrace. That fit, and the mean that gives the terrace's work function, weight the thicker slabs more. The edge can end at different rows of atoms, and 3 such endings are given, from the lowest in PBEsol up. No edge with partly filled rows or swapped atoms was tried. An edge with more or less Si has an energy that depends on the chemical potentials. It's given midway between the limits that the pure elements set at 0 K, and at each limit, though other compounds may narrow that range. The dipole is the fall in the work function from the flat terrace's, times the face's area for each period of step and the vacuum's permittivity, and is positive with its positive end outward. Each slab was cut from the bulk crystal with a centre of inversion, so that its two faces are alike, and no atom is held. Lengths are in Å, and atoms are listed from the outermost in. Neighbours are those within 3.13 Å as cut. An atom's move and the mean change in its distances to them are from the slab as cut. Its d centre is the mean energy of its filled d states, relative to the Fermi level.", "known_errors": "This method missed our check against 13 measured step energies, some of which are free energies at high temperature. r²SCAN+rVV10's median error was 17% (PBEsol 11%, LDA 14%, RPBE 41%), within our mark of 20%, but only 61% of clearly different pairs came in the right order, where we asked for 80%. Its eight values on Cu, Ag, Pt and Pb were all within 20%, and two on TiN(100) within 31%. On Nb(110) it was five times the measured value, whose surface probably held oxygen. Its dipoles were 28% under the measured one on Cu(111), and 76% under on Pt(111). In PBEsol tests, steps' energies on Cu(111), Cu(100), Ru(0001), Mo(110) and Ir(111) stayed within ±1.5% in slabs 16 to 24 Å thick. Al's were up to 17% higher at 18 Å than at 24 Å with a denser k-mesh and wider smearing, and their dipoles were up to 3.5 times as large, or of the other sign. From 24 to 36 Å, four of Al's then stayed within ±3%, though their dipoles still moved by 10 to 28%. One on Ir(110) varied by ±9% from 18 to 30 Å, one on Pb(100) by ±10% from 18 to 24 Å, and one on Pb(111) by ±13% from 18 to 36 Å. On wide terraces of Cu and Ag, a k-mesh 1.7 times as dense each way moved them by 1 to 3%. Relaxing in each method moved those on Cu, Ru, Mo and TiN(100) by at most 0.5%. None of 13 steps found a lower structure when shaken in a cell twice as long.", "endings": [{"ending": "the first, in which the atom with fewest neighbours is Si, with 5, and each period has 1 more Si atom than the crystal and its terraces would have", "step_energy_meV_per_period": {"r²SCAN+rVV10": 272, "PBEsol": 160, "RPBE": 177, "LDA": 156}, "step_energy_meV_per_ang": {"r²SCAN+rVV10": 60.2, "PBEsol": 35.4, "RPBE": 38.7, "LDA": 34.7}, "agreement": "The methods agree on its sign, and their range is 61% of their mean.", "step_energy_at_the_Mo-rich_limit_meV_per_period": {"r²SCAN+rVV10": 639, "PBEsol": 612, "RPBE": 526, "LDA": 592}, "step_energy_at_the_Si-rich_limit_meV_per_period": {"r²SCAN+rVV10": -95, "PBEsol": -293, "RPBE": -173, "LDA": -280}, "changes_in_PBEsol's_energy_per_period_in_numerical_checks": {"a slab about 13 Å thick in place of 18": "+12 meV (8%)", "a k-mesh about 1.25 times as coarse each way": "+0 meV (0%)", "the two flat slabs of the nearest thicknesses in place of the line through all": "-8 meV (5%)"}, "trial_with_spin": "In r²SCAN+rVV10, on the relaxation's k-mesh and begun with 1 μB on each transition-metal atom, the thinner slab kept no moment over 0.05 μB.", "vicinal_face's_surface_energy_J_per_m2": {"r²SCAN+rVV10": 2.607, "PBEsol": 2.446, "RPBE": 2.034, "LDA": 2.506}, "vicinal_face's_work_function_eV": {"r²SCAN+rVV10": 4.3, "PBEsol": 4.32, "RPBE": 4.15, "LDA": 4.48}, "step_dipole_debye_per_period": {"r²SCAN+rVV10": -0.177, "PBEsol": -0.113, "RPBE": -0.186, "LDA": -0.081}, "change_in_PBEsol's_dipole_on_the_thinner_slab": "+0.003 debye (2%)", "in_PBEsol": {"missing_neighbours_per_period_beyond_the_terraces'": 4.0, "fall_in_the_step's_energy_by_relaxation_meV_per_period": 109, "slab": {"face": "(3 3 -2)", "atoms": {"Si": 48, "Mo": 23}, "thickness_in_the_terrace's_layers": 7.7, "cell_ang": [[4.513, 0.0, 0.0], [0.0, 11.948, 0.0], [0.0, 0.0, 29.2]], "upper_face's_atoms_that_lack_neighbours": ["Si at 2.26 8.96 23.01; 5 neighbours; moved by +0.00 +0.00 -0.20; bonds -1.9%", "Si at 0.00 7.60 22.92; 7 neighbours; moved by +0.00 -0.08 -0.06; bonds -1.5%", "Mo at 2.26 6.43 22.62; 8 neighbours; moved by +0.00 +0.03 -0.11; bonds -1.4%; d centre -2.49 eV", "Si at 0.00 5.15 22.45; 8 neighbours; moved by +0.00 +0.03 -0.02; bonds -0.4%", "Si at 2.26 3.82 22.20; 8 neighbours; moved by +0.00 -0.02 -0.03; bonds -0.1%", "Mo at 0.00 2.59 21.89; 8 neighbours; moved by +0.00 +0.03 -0.10; bonds -1.1%; d centre -2.36 eV", "Si at 2.26 1.30 21.74; 8 neighbours; moved by +0.00 +0.02 +0.00; bonds +0.1%", "Si at 0.00 0.00 21.52; 8 neighbours; moved by +0.00 +0.00 +0.02; bonds +0.1%", "Mo at 2.26 10.65 21.20; 9 neighbours; moved by +0.00 -0.02 -0.05; bonds -1.0%; d centre -2.58 eV", "Si at 0.00 9.43 21.18; 9 neighbours; moved by +0.00 +0.04 +0.18; bonds +1.2%"]}}}, {"ending": "the second, in which the atom with fewest neighbours is Si, with 5, and each period has no excess of either element", "step_energy_meV_per_period": {"r²SCAN+rVV10": 699, "PBEsol": 757, "RPBE": 552, "LDA": 774}, "step_energy_meV_per_ang": {"r²SCAN+rVV10": 154.5, "PBEsol": 167.8, "RPBE": 120.9, "LDA": 172.1}, "agreement": "The methods agree on its sign, and their range is 32% of their mean.", "changes_in_PBEsol's_energy_per_period_in_numerical_checks": {"a slab about 13 Å thick in place of 18": "+14 meV (2%)", "a k-mesh about 1.25 times as coarse each way": "+0 meV (0%)", "the two flat slabs of the nearest thicknesses in place of the line through all": "-8 meV (1%)"}, "trial_with_spin": "In r²SCAN+rVV10, on the relaxation's k-mesh and begun with 1 μB on each transition-metal atom, the thinner slab kept no moment over 0.05 μB.", "vicinal_face's_surface_energy_J_per_m2": {"r²SCAN+rVV10": 2.734, "PBEsol": 2.624, "RPBE": 2.143, "LDA": 2.691}, "vicinal_face's_work_function_eV": {"r²SCAN+rVV10": 4.39, "PBEsol": 4.41, "RPBE": 4.21, "LDA": 4.59}, "step_dipole_debye_per_period": {"r²SCAN+rVV10": -0.306, "PBEsol": -0.24, "RPBE": -0.277, "LDA": -0.23}, "change_in_PBEsol's_dipole_on_the_thinner_slab": "-0.016 debye (7%)", "in_PBEsol": {"missing_neighbours_per_period_beyond_the_terraces'": 4.0, "fall_in_the_step's_energy_by_relaxation_meV_per_period": 200, "slab": {"face": "(3 3 -2)", "atoms": {"Si": 48, "Mo": 24}, "thickness_in_the_terrace's_layers": 8.0, "cell_ang": [[4.513, 0.0, 0.0], [0.0, 11.948, 0.0], [0.0, 0.0, 29.5]], "upper_face's_atoms_that_lack_neighbours": ["Si at 1.13 9.35 23.55; 5 neighbours; moved by +0.00 -0.25 +0.06; bonds -1.3%", "Mo at 3.38 8.35 23.14; 7 neighbours; moved by +0.00 +0.03 -0.10; bonds -2.5%; d centre -2.30 eV", "Si at 1.13 7.04 22.96; 8 neighbours; moved by +0.00 +0.00 -0.04; bonds -1.4%", "Si at 3.38 5.79 22.69; 8 neighbours; moved by +0.00 +0.03 -0.07; bonds -0.5%", "Mo at 1.13 4.52 22.42; 8 neighbours; moved by +0.00 +0.03 -0.09; bonds -0.9%; d centre -2.37 eV", "Si at 3.38 3.23 22.22; 8 neighbours; moved by +0.00 +0.03 -0.03; bonds +0.0%", "Si at 1.13 1.92 22.00; 8 neighbours; moved by +0.00 +0.00 -0.01; bonds -0.1%", "Mo at 3.38 0.67 21.66; 8 neighbours; moved by +0.00 +0.03 -0.11; bonds -1.4%; d centre -2.37 eV", "Si at 1.13 11.35 21.56; 9 neighbours; moved by +0.00 +0.04 +0.03; bonds +1.0%", "Si at 3.38 10.07 21.41; 9 neighbours; moved by +0.00 +0.05 +0.14; bonds +0.5%"]}}}, {"ending": "the third, in which the atom with fewest neighbours is Mo, with 5, and each period has 1 fewer Si atom than the crystal and its terraces would have", "step_energy_meV_per_period": {"r²SCAN+rVV10": 1408, "PBEsol": 1531, "RPBE": 1181, "LDA": 1573}, "step_energy_meV_per_ang": {"r²SCAN+rVV10": 311.3, "PBEsol": 339.3, "RPBE": 258.7, "LDA": 349.7}, "agreement": "The methods agree on its sign, and their range is 28% of their mean.", "step_energy_at_the_Mo-rich_limit_meV_per_period": {"r²SCAN+rVV10": 1041, "PBEsol": 1079, "RPBE": 832, "LDA": 1137}, "step_energy_at_the_Si-rich_limit_meV_per_period": {"r²SCAN+rVV10": 1776, "PBEsol": 1984, "RPBE": 1531, "LDA": 2009}, "changes_in_PBEsol's_energy_per_period_in_numerical_checks": {"a slab about 13 Å thick in place of 18": "+12 meV (1%)", "a k-mesh about 1.25 times as coarse each way": "+1 meV (0%)", "the two flat slabs of the nearest thicknesses in place of the line through all": "-7 meV (0%)"}, "trial_with_spin": "In r²SCAN+rVV10, on the relaxation's k-mesh and begun with 1 μB on each transition-metal atom, the thinner slab kept up to 0.58 μB on an atom, and changed in energy by -31 meV for each period of step, with its terrace and all that lies beneath.", "vicinal_face's_surface_energy_J_per_m2": {"r²SCAN+rVV10": 2.944, "PBEsol": 2.854, "RPBE": 2.326, "LDA": 2.93}, "vicinal_face's_work_function_eV": {"r²SCAN+rVV10": 3.81, "PBEsol": 3.87, "RPBE": 3.65, "LDA": 4.08}, "step_dipole_debye_per_period": {"r²SCAN+rVV10": 0.532, "PBEsol": 0.533, "RPBE": 0.548, "LDA": 0.488}, "change_in_PBEsol's_dipole_on_the_thinner_slab": "-0.024 debye (4%)", "in_PBEsol": {"missing_neighbours_per_period_beyond_the_terraces'": 4.0, "fall_in_the_step's_energy_by_relaxation_meV_per_period": 202, "slab": {"face": "(3 3 -2)", "atoms": {"Mo": 25, "Si": 48}, "thickness_in_the_terrace's_layers": 8.3, "cell_ang": [[4.513, 0.0, 0.0], [0.0, 11.948, 0.0], [0.0, 0.0, 29.7]], "upper_face's_atoms_that_lack_neighbours": ["Mo at 0.00 10.17 23.59; 5 neighbours; moved by +0.00 -0.08 -0.12; bonds -4.0%; d centre -1.95 eV", "Si at 2.26 9.03 23.39; 7 neighbours; moved by +0.00 +0.06 -0.07; bonds -1.1%", "Si at 0.00 7.71 23.13; 8 neighbours; moved by +0.00 +0.03 -0.09; bonds -0.9%", "Mo at 2.26 6.44 22.89; 8 neighbours; moved by +0.00 +0.04 -0.09; bonds -0.6%; d centre -2.34 eV", "Si at 0.00 5.15 22.71; 8 neighbours; moved by +0.00 +0.03 -0.02; bonds +0.2%", "Si at 2.26 3.82 22.48; 8 neighbours; moved by +0.00 -0.02 -0.01; bonds +0.1%", "Mo at 0.00 2.58 22.14; 8 neighbours; moved by +0.00 +0.02 -0.10; bonds -1.2%; d centre -2.34 eV", "Si at 2.26 1.33 21.99; 8 neighbours; moved by +0.00 +0.05 +0.00; bonds +0.0%", "Si at 0.00 -0.02 21.86; 9 neighbours; moved by +0.00 -0.02 +0.12; bonds +0.6%", "Mo at 2.26 10.64 21.45; 9 neighbours; moved by +0.00 -0.03 -0.05; bonds -0.6%; d centre -2.55 eV"]}}}], "terrace's_surface_energy_J_per_m2": {"r²SCAN+rVV10": 2.573, "PBEsol": 2.443, "RPBE": 2.019, "LDA": 2.504}, "terrace's_work_function_eV": {"r²SCAN+rVV10": 4.18, "PBEsol": 4.24, "RPBE": 4.02, "LDA": 4.43}, "crystal's_formation_energy_eV_per_formula_unit": {"r²SCAN+rVV10": -1.47, "PBEsol": -1.81, "RPBE": -1.4, "LDA": -1.74}, "bulk_lattices_ang": {"r²SCAN+rVV10": {"a": 3.199, "c": 7.813}, "PBEsol": {"a": 3.191, "c": 7.822}, "RPBE": {"a": 3.229, "c": 7.898}, "LDA": {"a": 3.18, "c": 7.794}}, "doubts": ["Some of these results are doubtful; see the notes after them."], "notes_on_the_results": {"doubts": ["Of the third ending: In r²SCAN+rVV10, spin lowers the thinner slab by 31 meV for each period of step, so that method's values, which are without spin, aren't of its lowest state. The other methods weren't tried with spin."]}, "run_times": ["r²SCAN+rVV10 fit of a bulk lattice, in VASP, 3 runs (1 to 3 atoms): 108 to 1,175 s each on 16 vCPUs (AMD EPYC, Intel Xeon).", "PBEsol fit of a bulk lattice, in VASP, 3 runs (1 to 3 atoms): 34 to 464 s each on 16 vCPUs (AMD EPYC).", "RPBE fit of a bulk lattice, in VASP, 3 runs (1 to 3 atoms): 27 to 415 s each on 16 vCPUs (AMD EPYC, Intel Xeon).", "LDA fit of a bulk lattice, in VASP, 3 runs (1 to 3 atoms): 26 to 745 s each on 16 vCPUs (AMD EPYC, Intel Xeon).", "PBEsol relaxation of a slab, in VASP, 8 runs (33 to 73 atoms): 358 to 4,768 s each on 32 vCPUs (AMD EPYC, Intel Xeon).", "r²SCAN+rVV10 single point of a slab, in VASP, 10 runs (33 to 73 atoms): 346 to 8,901 s each on 32 vCPUs (AMD EPYC).", "PBEsol relaxation of a slab, in VASP, 7 runs (12 to 30 atoms): 307 to 1,913 s each on 16 vCPUs (AMD EPYC, Intel Xeon).", "r²SCAN+rVV10 single point of a slab, in VASP, 7 runs (12 to 30 atoms): 735 to 4,265 s each on 16 vCPUs (AMD EPYC, Intel Xeon).", "PBEsol single point of a slab, in VASP, 11 runs (33 to 73 atoms): 740 to 18,743 s each on 32 vCPUs (AMD EPYC).", "PBEsol single point of a slab, in VASP, 7 runs (12 to 30 atoms): 276 to 1,912 s each on 16 vCPUs (AMD EPYC).", "RPBE single point of a slab, in VASP, 5 runs (33 to 73 atoms): 875 to 3,106 s each on 32 vCPUs (AMD EPYC, Intel Xeon).", "RPBE single point of a slab, in VASP, 7 runs (12 to 30 atoms): 281 to 1,930 s each on 16 vCPUs (AMD EPYC).", "LDA single point of a slab, in VASP, 5 runs (33 to 73 atoms): 1,361 to 2,265 s each on 32 vCPUs (AMD EPYC).", "LDA single point of a slab, in VASP, 7 runs (12 to 30 atoms): 268 to 1,947 s each on 16 vCPUs (AMD EPYC)."]}